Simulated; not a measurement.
{"formula": "Ru", "space_group": "P6_3/mmc", "property": "Mössbauer parameters", "of": {"nucleus": "99Ru"}, "method": {"name": "r²SCAN", "program": "dft", "known_error": "In our tests its isomer shifts missed 11 measured ones by 0.06 mm/s on average, of a range of 1.9."}, "notes": ["The parameters are for atoms at rest. Velocities are for the γ ray of 89.4 keV. The coupling is eQVzz, for the excited level's tabulated quadrupole moment Q of +231 mb (Stone, IAEA, INDC(NDS)-0833, 2021). A site's number counts its element's sites in the structure's order.", "The isomer shift is against Ru metal, from the density at the nucleus by a straight line that is fitted to the measured shifts of 11 sites. Four of those are complex ions, which we calculated in salts of our own choice. We haven't compared this nucleus's calculated couplings with measured ones.", "The remaining notes are on the crystal's structure and ground state.", "A crystal with this formula and space group has been made, but this one began from another, predicted structure, and needn't have the same arrangement of atoms."], "structure": {"cell": {"a": 2.688, "c": 8.652}, "sites": [["Ru", "2a", 0, 0, 0], ["Ru", "2c", "1/3", "2/3", 0.25]], "relaxed_in": "r²SCAN", "starting_structure": "a calculated one from the Alexandria database"}, "values": {"sites": {"Ru1": {"isomer_shift_mm_per_s": 0.04, "quadrupole_coupling_mm_per_s": 0.0, "Vzz_1e21_V_per_m2": -0.027, "asymmetry": 0, "Vzz_axis": "along c"}, "Ru2": {"isomer_shift_mm_per_s": 0.03, "quadrupole_coupling_mm_per_s": -0.07, "Vzz_1e21_V_per_m2": -0.87, "asymmetry": 0, "Vzz_axis": "along c"}}, "mean_isomer_shift_mm_per_s": 0.04}, "ground_state": {"method": "r²SCAN", "program": "dft", "energy_above_hull_meV_per_atom": 89, "magnetic_order": "none"}, "notes_on_the_results": {"notes": ["By Löwdin's projections, Ru1's d orbitals hold 7.17 electrons, and dxy + dx²−y² − (dxz + dyz)/2 − dz² is +0.03, with z along the axis of Vzz; Ru2's d orbitals hold 7.18 electrons, and dxy + dx²−y² − (dxz + dyz)/2 − dz² is −0.01, with z along the axis of Vzz. These counts move charge from anions to cations, so they compare only between sites with like neighbours, and to about 0.03 electron. A positive imbalance makes Vzz more positive, but uneven p orbitals, which aren't counted, often outweigh it.", "The remaining notes are on the crystal's structure and ground state.", "Another structure of this formula, a measured one (COD 9017842) in space group P6_3/mmc too but with its atoms arranged differently, lies 88 meV per atom below the crystal."]}, "run_times": {"this_property": ["r²SCAN single point with electric field gradients (4 atoms, 21,853 k-points): 9 s on 16 vCPUs (AMD EPYC).", "r²SCAN single point with electric field gradients (4 atoms, 9,000 k-points): 18 s on 4 vCPUs (AMD EPYC).", "r²SCAN single point (4 atoms, 5,000 k-points): 13 s on 4 vCPUs (AMD EPYC).", "Together these used 4.5 vCPU-minutes."]}}